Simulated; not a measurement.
{"formula": "Zn2SnSiN4", "space_group": "Pmn2_1", "property": "doping limits", "method": {"name": "r²SCAN supercells of the charged native defects, at one k-point, corrected for their size, and set against HSE06's band edges", "program": "VASP 6.6.1, with our DFT code for the band edges and the permittivity, and pydefect 0.10.1 for the correction", "known_error": "Where two crystals' limits differed by 0.75 eV or more, the one with the lower value had reached the higher measured carrier density in 26 of 26 p-type pairs, mostly against three oxides, and 36 of 47 n-type ones, and in wide gaps the limits can be too hopeful by 0.7 eV or more."}, "notes": ["The limits are from vacancies of Zn, Sn, Si and N; the vacancy of a whole SiN₄ ion; interstitial Zn, Sn, Si and N; the antisites N on Zn, N on Si, N on Sn, Zn on N, Si on N, Si on Zn, Sn on N, Sn on Zn, Zn on Si, Zn on Sn and Sn on Si. Net charges are in brackets, with any spin. With its electrons paired, each is taken at its usual charges, or, if it has none, at growing charges of both signs, up to one that is too great for it, and beyond 4 only as far as its ions' full charges lead. Unpaired electrons are tried where one of those states has a level for them. A listed state needn't be the defect's stable one anywhere in the gap, and at a high charge may include carriers that the host traps beside it. No molecular ion was calculated as an interstitial. The supercell has 64 atoms, and its images lie 10.0 Å apart. There, at one mean-value k-point, away from Γ, VASP relaxed 227 defect structures with PBEsol, and then, with r²SCAN, each defect's best at each charge that it held. A relaxation stops, often at its first step in the second functional, once it is predicted to gain under 4 meV more in the first or 8 meV in the second, and that gain is counted. One that runs out of steps may have up to 50 meV left. The size correction (after Kumagai and Oba) uses a static permittivity of 9.6 to 11.1 by axis.", "A limit is the Fermi level at which the first of these native defects costs nothing, and says nothing of whether a dopant dissolves or is shallow.", "The remaining notes are on the crystal's structure and ground state.", "The gap in r²SCAN is typically 20 to 30% too narrow, by our tests."], "values": {"host_band_gap_eV": 2.55, "p_type_limit_above_valence_band_eV": 0.79, "n_type_limit_below_conduction_band_eV": 0.17, "growth_for_these_limits": "the one that needs the least gas"}, "structure": {"cell": {"a": 6.348, "b": 5.623, "c": 5.256}, "sites": [["Zn", "4b", 0.2486, 0.1654, 0], ["Sn", "2a", 0, 0.347, 0.5001], ["Si", "2a", 0, 0.6733, 0.0013], ["N", "2a", 0, 0.3771, 0.8934], ["N", "2a", 0, 0.6765, 0.3331], ["N", "4b", 0.2246, 0.8224, 0.8881]], "relaxed_in": "r²SCAN", "starting_structure": "a calculated one from the Alexandria database"}, "ground_state": {"method": "r²SCAN", "program": "our DFT code", "energy_above_hull_meV_per_atom": 21, "magnetic_order": "none"}, "notes_on_the_results": {"notes": ["Aligned by the mean electrostatic potential, HSE06's valence-band top lies 0.69 eV below r²SCAN's, and its conduction-band bottom 0.24 eV above r²SCAN's, whose gap is 1.63 eV with the supercell's settings. These values leave out spin–orbit coupling, which hardly changes the ground state's gap. The chemical potentials are bounded by the crystal's competing phases, calculated in our DFT code with r²SCAN at 0 K, and by N₂ at 1000 K and 1 bar, with free energies from CODATA and the NIST-JANAF tables. Any lower form of its own formula is ignored. These energies put the crystal 21 meV per atom above its competing phases of other formulas, which is within the functional's error, so it is taken as level with them, which narrows the chemical potentials' range or fixes them.", "p-type limit: 0.79 eV, counted from the valence-band top into the gap. With the Fermi level there, Sn on Zn (2+) costs nothing. This is with chemical potentials, counted from the elements at 0 K, of 0.00 eV for Zn, 0.00 eV for Sn, −3.51 eV for Si and −0.18 eV for N, in equilibrium with elemental Sn, elemental Zn, solid ZnSiN₂ from the Materials Project and solid ZnSnN₂ from the Materials Project. By these energies the crystal can't form from N₂ at 1000 K and 1 bar (−1.03 eV for N), so the growth that needs the least of that gas is taken, whether or not it is the best. For p-type doping it is usually the worst.", "In that growth, with the Fermi level at the valence-band top, the formation energies, in the order in which the donors would pin it, are −1.57 eV for Sn on Zn (2+), −0.97 eV for Si on Zn (2+), 0.55 eV for interstitial Zn (2+), 0.88 eV for Zn on N (3+), 1.67 eV for Sn on N (5+), 0.45 eV for the N vacancy (+), 1.91 eV for interstitial Si (4+), 2.19 eV for Sn on N (4+, spin 1/2), 4.68 eV for the SiN₄ vacancy (8+), 1.99 eV for interstitial N (3+), 4.74 eV for the SiN₄ vacancy (7+, spin 1/2), 2.94 eV for interstitial Sn (4+), 2.84 eV for Sn on N (3+), 1.98 eV for Zn on N (2+, spin 1/2), 4.99 eV for Si on N (5+), 2.00 eV for interstitial N (2+, spin 1/2), 1.14 eV for Sn on Zn (+, spin 1/2), 4.89 eV for Si on N (4+, spin 1/2), 3.85 eV for interstitial Sn (3+, spin 1/2), 3.98 eV for interstitial Si (3+, spin 1/2), 4.83 eV for N on Zn (3+), 3.37 eV for N on Si (2+, spin 1/2), 5.22 eV for Si on N (3+), 3.67 eV for Sn on N (2+, spin 1/2), 2.23 eV for interstitial N (+), 4.51 eV for N on Sn (2+, spin 1/2), 4.92 eV for interstitial Sn (2+), 5.16 eV for N on Zn (2+, spin 1/2), 5.83 eV for Si on N (2+, spin 1/2), 3.25 eV for Zn on N (+), 4.39 eV for N on Si (+), 4.87 eV for Sn on N (+), 5.39 eV for N on Zn (+), 5.46 eV for N on Sn (+), 6.76 eV for Si on N (+) and 6.90 eV for interstitial Sn (+, spin 1/2). Where a defect costs more at a greater charge, by these energies it never takes that charge with the Fermi level in the gap. Sn on Zn (2+) has 4 N at 2.04 to 2.07 Å, where Zn had 4 N at 2.02 to 2.05 Å.", "n-type limit: 0.17 eV, counted from the conduction-band bottom into the gap. With the Fermi level there, Zn on Sn (2−) costs nothing. The mean of this limit and that from DD-RSH-CAM's edge is too near zero to tell whether n-type doping is hindered. This is in the same growth.", "In that growth, with the Fermi level at the conduction-band bottom, the formation energies, in the order in which the acceptors would pin it, are −0.35 eV for Zn on Sn (2−), 0.40 eV for Zn on Si (2−), 4.39 eV for the Sn vacancy (4−), 2.39 eV for the Zn vacancy (2−), 1.37 eV for Zn on Si (−, spin 1/2), 4.36 eV for the Sn vacancy (3−, spin 1/2), 1.59 eV for Zn on Sn (−, spin 1/2), 6.39 eV for the Si vacancy (4−), 5.85 eV for the Si vacancy (3−, spin 1/2), 5.86 eV for the N vacancy (3−), 9.85 eV for N on Sn (5−), 7.88 eV for N on Sn (4−, spin 1/2), 4.44 eV for the N vacancy (2−, spin 1/2), 6.71 eV for interstitial N (3−), 6.73 eV for N on Sn (3−), 7.30 eV for N on Zn (3−), 7.31 eV for N on Si (3−), 7.85 eV for Zn on N (3−), 5.42 eV for N on Sn (2−, spin 1/2), 6.26 eV for interstitial N (2−, spin 1/2), 9.51 eV for Sn on N (3−), 6.51 eV for N on Zn (2−, spin 1/2), 6.66 eV for N on Si (2−, spin 1/2), 10.80 eV for Si on N (3−), 7.22 eV for Zn on N (2−, spin 1/2), 3.70 eV for interstitial N (−), 3.88 eV for the N vacancy (−), 4.18 eV for the Zn vacancy (−, spin 1/2), 8.52 eV for Sn on N (2−, spin 1/2), 5.62 eV for N on Sn (−), 5.64 eV for Zn on N (−), 6.18 eV for N on Si (−), 6.43 eV for N on Zn (−), 7.13 eV for Sn on N (−) and 7.98 eV for Si on N (−). Where a defect costs more at a greater charge, by these energies it never takes that charge with the Fermi level in the gap. Zn on Sn (2−) has 4 N at 2.03 to 2.06 Å, where Sn had 4 N at 2.05 to 2.08 Å.", "HSE06 often falls short in a gap this wide. DD-RSH-CAM, a hybrid whose exact exchange follows the crystal's screening in r²SCAN, puts the band edges 3.0 eV apart, by our DFT code and without spin–orbit coupling. With its edges in place of HSE06's, the same defects would give a p-type limit of 1.20 eV and an n-type limit of 0.22 eV. In our tests on four oxides and nitrides, published n-type limits lay within about 0.2 eV of DD-RSH-CAM's, and three p-type ones between the two hybrids'.", "The N vacancy (3+), the N vacancy (2+), N on Si (3+), N on Sn (3+), Zn on N (5+), Zn on N (4+), Si on N (7+), Si on N (6+), Sn on N (7+) and Sn on N (6+) are left out, since each doesn't hold that charge here, and takes electrons from the valence band or from distant atoms. N on Zn (5−), N on Zn (4−), N on Si (5−), N on Si (4−), N on Sn (7−), N on Sn (6−), Si on N (2−), Sn on Si (2−) and Sn on Si (−) are left out, since each doesn't hold that charge here, and gives electrons to the conduction band or to distant atoms. Whether a defect holds a charge was tested only in PBEsol or r²SCAN, so a state that is left out might be held with the Fermi level between r²SCAN's band edge and HSE06's. The n-type limit lies beyond r²SCAN's own band edge, so such a state could pin the Fermi level sooner. A hole or an electron in a wide orbital that is made of a band's own states is taken to move with that band's edge from r²SCAN to HSE06. The formation energies above include that change, which is 1.38 eV for the SiN₄ vacancy (7+, spin 1/2), 0.24 eV for interstitial Si (3+, spin 1/2), 0.24 eV for Sn on Zn (+, spin 1/2), 0.47 eV for the N vacancy (−), 0.69 eV for the Zn vacancy (−, spin 1/2) and 0.69 eV for Zn on Sn (−, spin 1/2)."]}, "run_times": {"this_property": ["Our DFT code, r²SCAN single point (16 atoms, 48 k-points): 18 s on 4 vCPUs (Intel Xeon Platinum 8124M).", "Our DFT code, HSE06 single point (16 atoms, 54 k-points): 41 s on 16 vCPUs (AMD EPYC).", "Our DFT code, r²SCAN single point with band energies (16 atoms, 108 k-points, bands at 4 k-points): 18 s on 4 vCPUs (AMD EPYC).", "Our DFT code, r²SCAN DFPT Γ-point phonons, permittivity and Born charges with their ground state (16 atoms, 96 k-points, further k-points of its own for the field's response): 69 s on 16 vCPUs (AMD EPYC).", "pydefect, finite-size charge corrections, 298 runs: 2 to 3 s each on 4 vCPUs, summing to 11 min.", "Our DFT code, r²SCAN DFPT permittivity and Born charges with their ground state (16 atoms, 96 k-points, further k-points of its own for the field's response): 44 s on 16 vCPUs (AMD EPYC).", "Our DFT code, RPA@r²SCAN dielectric matrix at one q-point with its ground state (16 atoms, 2 k-points, 783 empty bands, 150 eV screening cutoff): 11 s on 16 vCPUs (Intel Xeon).", "Our DFT code, DD-RSH-CAM single point (16 atoms, 54 k-points): 57 s on 16 vCPUs (Intel Xeon).", "Its runs, timed or not, include those on the perfect crystal, and any on an element, but not those behind its hull of competing phases."]}}